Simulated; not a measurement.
{"formula": "CsTlRuF6", "space_group": "Imm2", "property": "magnetic ordering temperature, exchange couplings and magnons", "method": {"name": "r²SCAN fit to collinear orders' energies, with a classical Monte Carlo", "program": "The DFT code and UppASD 6.0.2", "known_error": "On insulators in our tests, it came within a quarter of the measured ordering temperature for 8 of 17, and was mostly too high."}, "notes": ["These values belong to the calculated collinear order, which may well not be the real one, and another order would have others.", "The couplings are from the energies of collinear orders, with the relaxed crystal held. 15 runs were made, in cells of up to 72 atoms. The k-meshes have 16 to 36 points.", "The model leaves out anisotropy, which can hold a collinear order against a small gain.", "The Curie–Weiss temperature is much rougher than an ordering temperature, and can have the wrong sign where couplings compete.", "A coupling's neighbours are the number of such pairs that an atom of its first site has, on average.", "With the same couplings, quantum spins S would have mean-field and Curie–Weiss temperatures (S + 1)/S times as large as these classical ones.", "The values leave out spin–orbit coupling.", "The remaining notes are on the crystal's structure and ground state.", "The magnetic orders were compared without spin–orbit coupling, which is strong on Ru, and can change which is lowest.", "r²SCAN can choose the wrong magnetic order, or give one to a crystal that really has none."], "caution": "Some of these results are doubtful; see the notes after them.", "structure": {"cell": {"a": 6.078, "b": 11.261, "c": 11.142}, "sites": [["Cs", "2a", 0, 0, 0], ["Cs", "2b", 0, 0.5, 0.1197], ["Tl", "4d", 0, 0.1712, 0.3501], ["Ru", "4d", 0, 0.2386, 0.7274], ["F", "4d", 0, 0.128, 0.6006], ["F", "4d", 0, 0.3451, 0.8589], ["F", "8e", 0.2335, 0.3283, 0.651], ["F", "8e", 0.236, 0.1486, 0.8062]], "relaxed_in": "r²SCAN", "starting_structure": "a calculated one from the Alexandria database"}, "values": {"neel_temperature_K": null, "mean_field_temperature_K": null, "curie_weiss_temperature_K": -0.77, "model_keeps_the_order": false, "magnon_bandwidth_meV": null, "mean_spins_with_what_they_induce_μB": {"Ru": 2.0}, "chief_couplings": [{"pair": "Ru–Ru", "distance_Å": 5.37, "neighbours": 1, "spins": "opposed", "J_meV": -0.19}, {"pair": "Ru–Ru", "distance_Å": 5.89, "neighbours": 1, "spins": "parallel", "J_meV": -0.1}, {"pair": "Ru–Ru", "distance_Å": 6.08, "neighbours": 2, "spins": "opposed", "J_meV": 0.02}, {"pair": "Ru–Ru", "distance_Å": 6.35, "neighbours": 4, "spins": "half opposed", "J_meV": 0.01}, {"pair": "Ru–Ru", "distance_Å": 8.11, "neighbours": 2, "spins": "parallel", "J_meV": -0.01}]}, "ground_state": {"method": "r²SCAN", "program": "dft", "energy_above_hull_meV_per_atom": 36, "magnetic_order": "antiferromagnetic", "kind_of_order_is_decided_in_this_method": false}, "notes_on_the_results": {"notes": ["They are fitted to E = −Σ J e·e over pairs of unit vectors, so a positive J favours parallel spins. There are 7 couplings, out to 8.1 Å, which take in those of longer bonds. The fit misses the energies by 0.00 meV per spin, where those energies span 0.36 meV per spin. One of the orders lies 0.18 meV per spin below the calculated order.", "All of one atom's couplings add up to: Ru +0.04 meV. In such a sum each counts as positive where it favours this order. In the model, parallel spins lie 0.12 meV per spin above this order, with the structure held.", "Cooled in UppASD, the model ends in another collinear order, 0.18 meV per spin below this order. That gain is 90.7% of the cooled state's energy. In that state the Ru–Ru pairs at 5.89 Å that are parallel in this order have a mean cosine of −1.00, and the Ru–Ru pairs at 6.08 Å that are opposed in this order have a mean cosine of +1.00.", "In a classical Monte Carlo (UppASD) the cooled state orders at 0.91 K, against 1.5 K in mean field. Since that state isn't the collinear order that was calculated, neither of its temperatures is given as a value.", "The remaining notes are on the crystal's structure and ground state.", "The crystal's relaxation began in space group P312 with 9 atoms in the primitive cell, and didn't keep that symmetry.", "The magnetic order is undecided, since the lowest states are too close to rank with confidence.", "The pattern of the opposed spins is in doubt, since the order that was lowest in rougher runs seems to lack a change of structure by which the ground state gained.", "Without a U, the gap in r²SCAN of a compound with moments on an open d shell can be several times too narrow."]}, "run_times": {"this_property": ["r²SCAN single point, 15 runs (spin-polarised): from 24 s (36 atoms, 36 k-points) to 1.9 min (72 atoms, 18 k-points) on 16 vCPUs, summing to 17 min.", "UppASD, classical Heisenberg Monte Carlo temperature scan with the model's ground state (4 spins and 20 couplings per cell, supercells of some thousands of spins): 31 s on 16 vCPUs (AMD EPYC).", "Together these used 4.6 vCPU-hours."]}}